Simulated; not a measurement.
{"formula": "Rb2PbSeS2", "space_group": "P-1", "property": "orbital make-up of the electronic states", "method": {"name": "r²SCAN+rVV10, with Löwdin's projections of the states", "program": "our DFT code", "known_error": "In our tests on 61 crystals, our DFT code and VASP agreed within 0.05 eV on a centre and 1 point on a share nine times in ten, but another choice of orbitals often changes a share by 10 to 60% of itself, and typically moves a centre by 0.1 eV, or by 0.3 for an early metal's d and 0.7 for a metal's p."}, "notes": ["Our DFT code projects the states on free atoms' orbitals, made orthogonal by Löwdin's method, and our own script averages over energy, so counts and shares are approximate.", "A shell's centre is the mean energy of the middle 80% of its filled states, over all its element's atoms, and its marks are the means around their 10% and 90% points. Its count includes its share of the bonds, so a formally empty shell has one too.", "Energies are from the valence-band top, and states are counted down to −17 eV. A shell may have gaps between its marks, so its centre is a mean and needn't be a level. Weight in a distant band can pull a mark far out, and the centre too.", "The shares of the highest filled and the lowest empty state are means over any states that are degenerate with them. Those within 0.3 eV can differ, since a flatter band nearby can outweigh that state.", "The rest of the states lies in shells that aren't named, such as most elements' outer s, or in no orbital, as between the atoms. Most metals' empty p shells aren't projected on, so their neighbours' counts and shares take in part of that weight.", "These states are calculated without spin–orbit coupling, which would split Pb 6p, Rb 4p and Se 4p."], "caution": "The crystal's structure or ground state is in some doubt; see the notes after the results.", "structure": {"cell": {"a": 6.998, "b": 7.841, "c": 8.567, "alpha": 74.84, "beta": 72.89, "gamma": 67.63}, "sites": [["Rb", "2i", 0.0874, 0.1879, 0.1376], ["Rb", "2i", 0.3756, 0.5285, 0.3015], ["Pb", "2i", 0.3556, 0.064, 0.696], ["Se", "2i", 0.1386, 0.4037, 0.7212], ["S", "2i", 0.2776, 0.9349, 0.4794], ["S", "2i", 0.3788, 0.8155, 0.9365]], "relaxed_in": "r²SCAN+rVV10", "starting_structure": "a calculated one from the Open Quantum Materials Database"}, "values": {"filled_shells": {"Rb 4p": {"electrons_per_atom": 6.0, "centre_eV": -9.9, "lower_mark_eV": -10.1, "upper_mark_eV": -9.8}, "Pb 6s": {"electrons_per_atom": 1.4, "centre_eV": -8.32, "lower_mark_eV": -12.9, "upper_mark_eV": -6.5}, "Pb 6p": {"electrons_per_atom": 1.9, "centre_eV": null, "lower_mark_eV": null, "upper_mark_eV": -1.7}, "Se 4p": {"electrons_per_atom": 4.9, "centre_eV": -0.72, "lower_mark_eV": -3.0, "upper_mark_eV": -0.1}, "S 3p": {"electrons_per_atom": 4.8, "centre_eV": -1.26, "lower_mark_eV": -3.7, "upper_mark_eV": -0.3}}, "shares_within_0.3_eV_of_the_valence_band_top_percent": {"Se 4p": 56, "S 3p": 40, "Pb 6p": 1, "the rest": 3}, "shares_within_0.3_eV_of_the_conduction_band_bottom_percent": {"S 3p": 43, "Pb 6s": 26, "Se 4p": 21, "Pb 6p": 1, "the rest": 9}, "shares_of_the_highest_filled_state_percent": {"Se 4p": 71, "S 3p": 26, "Pb 6p": 1, "the rest": 2}, "shares_of_the_lowest_empty_state_percent": {"S 3p": 29, "Se 4p": 23, "Pb 6s": 17, "the rest": 31}}, "ground_state": {"method": "r²SCAN+rVV10", "program": "our DFT code", "energy_above_hull_meV_per_atom": 74, "magnetic_order": "none"}, "notes_on_the_results": {"notes": ["Part of Pb 6p lies far down, among the s bands, which pull its lower mark down to −11.5 eV, and can pull its centre too, which comes out at −4.54 eV, so neither is given as a value.", "The highest energy at which Rb 4p holds most of the states is −9.65 eV, and the next band begins 2.45 eV above that.", "The remaining notes are on the crystal's structure and ground state.", "Spin–orbit coupling narrows the gap in r²SCAN+rVV10 little, if at all. In our tests on such compounds of Pb, Bi or Po, that gap was typically 20 to 30% narrower than HSE06's, which may itself be too wide."]}, "run_times": {"this_property": ["Our DFT code, r²SCAN+rVV10 single point with density of states (12 atoms, 48 k-points, 504-point k-mesh for the density of states): 80 s on 16 vCPUs (Intel Xeon)."]}}